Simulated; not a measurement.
{"formula": "ScZrCoZn", "space_group": "F-43m", "property": "optical response and colour of a metal", "method": {"name": "r²SCAN", "program": "dft", "known_error": "In our tests on 21 metals, its reflectance near 633 nm missed the measured one by 4 percentage points in the median, but by 19 to 28 in copper, TiN and AuAl₂, and in an earlier test by 38 in VN."}, "notes": ["The spectrum is that of independent particles, without local fields or spin–orbit coupling. The free electrons' damping isn't calculated, but taken as 0.1 eV. The transitions between bands are smeared by 0.1 eV, and their lifetimes, which would smooth peaks and dips, are left out.", "A reflectance is a flat surface's at normal incidence, and the colour is that of its mirror reflection in daylight. They and ε are means over polarisations. The film is free-standing and has that mean ε, and the sunlight is AM1.5G. The sphere is far smaller than the wavelength, and a value for a range is a mean over photon energy. The dip is the lowest clear local minimum from 390 to 750 nm, and its place is only rough.", "These are the figures of the magnetic order that is given, and can change much with that order. The plasma energy and colour can be far off if the moments are false.", "The lowest plasmon is taken as the first energy at which ε₁ rises through zero with an ε₂ under 2, or under 5 if that zero is sharp. The strongest peak of energy loss can lie far higher. Over 8 eV ε₁ often grazes zero, so the plasmon can be many eV wide, and another zero could have counted. Its energy hasn't been tested against measurement.", "The remaining notes are on the crystal's structure and ground state.", "r²SCAN puts the magnetic metals Cr, Fe and Co too low in energy beside many of their compounds, so one that has been made can seem unstable, most of all where that element is among its competing phases.", "r²SCAN can give a metal moments that are too large, or that the real one lacks, and can choose the wrong order."], "structure": {"cell": {"a": 6.522}, "sites": [["Sc", "4a", 0, 0, 0], ["Zr", "4b", 0.5, 0.5, 0.5], ["Co", "4c", 0.25, 0.25, 0.25], ["Zn", "4d", 0.75, 0.75, 0.75]], "relaxed_in": "r²SCAN", "starting_structure": "a calculated one from the Alexandria database"}, "values": {"unscreened_plasma_energy_of_free_electrons_eV": 3.77, "lowest_plasmon_eV": 14.23, "interband_onset_eV": null, "reflectance_percent": {"450 nm": 40, "550 nm": 46, "633 nm": 54, "650 nm": 55}, "permittivity_at_633_nm": {"ε1": -1.4, "ε2": 19}, "dip_in_reflectance": {"wavelength_nm": 440, "reflectance_percent": 39}, "interband_ε2": {"0.5 eV": 34, "0.75 eV": 43, "1 eV": 27, "1.25 eV": 18, "1.5 eV": 17, "2 eV": 17, "3 eV": 14, "5 eV": 7.2}, "plasmonic_quality_−ε1/ε2_at_633_nm": 0.07, "colour_CIELAB": {"L*": 74, "a*": 3, "b*": 7, "C*": 7}, "sunlight_absorbed_by_an_opaque_piece_percent": 48, "daylight_through_a_10_nm_film_percent": 30, "absorption_of_a_small_sphere_in_water_um2_per_um3": {"400 to 700 nm": 15, "700 to 1350 nm": 6.5}, "mean_interband_ε2_from_800_to_2500_nm": 28}, "ground_state": {"method": "r²SCAN", "program": "dft", "energy_above_hull_meV_per_atom": 55, "magnetic_order": "ferromagnetic"}, "notes_on_the_results": {"notes": ["The mean ε₁ first rises through zero at 1.27 eV, but with an ε₂ of 19 that is too damped to count as a plasmon. The lowest zero that is sharp, or has little loss, is the plasmon at 14.23 eV.", "Up to 8 eV, the mean ε₂ of the transitions between bands has local peaks of 45 at 0.7 eV and 18 at 3.3 eV. It is already over 1 at 0.3 eV, the lowest energy that is looked at, so no onset is given. A clear window, in which it stays under 1 just above the plasmon, is looked for only where the plasmon lies under 5 eV.", "Between 0.5 and 5 eV, a small sphere of it in water absorbs with its most prominent peak at 2.68 eV, where its cross-section for each volume is 19 μm² per μm³ and ε is 3.1 + 12i. By 5 eV that cross-section has risen further, to 72. The sphere's plasmon needs ε₁ near −3.5 and a small ε₂."]}, "run_times": {"this_property": ["r²SCAN single point with independent-particle optics (4 atoms, 15×15×15 k-mesh, 64 bands, k·p interpolation between the k-points, spin-polarised): 94 s on 4 vCPUs (Intel Xeon)."]}}